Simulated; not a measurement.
{"formula": "CsCeHgTe3", "space_group": "Cmcm", "property": "relaxed structure and formation energy", "method": {"name": "r²SCAN+rVV10", "program": "dft"}, "notes": ["A learned potential took the relaxation's first steps, and DFT finished it. No distortion of lower symmetry was looked for, except any that an order of spins or orbitals brings, so the crystal may be unstable against one.", "The values with spin–orbit coupling rest on a further run, with no atom moved and the spins started along c. All the others leave it out.", "The hull is built from a list of measured and predicted phases of these elements, in the same method. Most of those were relaxed by a learned potential and then loosely by DFT, which in a few left the potential's cell as it was.", "A label such as Te1 counts that element's sites, in the structure's order.", "Our list of phases has no other structure of this formula, so none was compared.", "r²SCAN leaves the 4f electron of trivalent Ce at the Fermi level, which can make an insulator a metal. A partly filled 4f shell has several states in r²SCAN, and a calculation can end in one that is up to 0.1 eV per atom above the lowest.", "Its gap is called direct or indirect in the zone of the magnetic cell, which is twice as large as the crystal's primitive cell and folds its bands.", "r²SCAN+rVV10 can choose the wrong magnetic order, or give one to a crystal that really has none.", "The moment on Ce is the spin alone, without the orbital moment, which opposes the spin and is usually larger."], "caution": "Some of these results are doubtful; see the notes after them.", "structure": {"cell": {"a": 4.612, "b": 16.615, "c": 12.019}, "sites": [["Cs", "4c", 0, 0.2516, 0.25], ["Ce", "4a", 0, 0, 0], ["Hg", "4c", 0, 0.543, 0.25], ["Te", "4c", 0, 0.9343, 0.25], ["Te", "8f", 0, 0.3702, 0.5502]], "relaxed_in": "r²SCAN+rVV10", "before_relaxation": {"source": "a calculated one from the Open Quantum Materials Database", "space_group": "Cmcm", "cell": {"a": 4.646, "b": 17.192, "c": 12.14}, "sites": [["Cs", "4c", 0, 0.2498, 0.25], ["Ce", "4a", 0, 0, 0], ["Hg", "4c", 0, 0.5378, 0.25], ["Te", "4c", 0, 0.9309, 0.25], ["Te", "8f", 0, 0.3734, 0.5526]]}}, "values": {"formation_energy_eV_per_atom": -1.215, "energy_above_hull_meV_per_atom": 0, "cohesive_energy_eV_per_atom": 3.44, "band_gap_eV": 0.84, "gap_is_direct": true, "least_direct_gap_eV": 0.84, "density_g_per_cm3": 6.18, "volume_Å3_per_atom": 38.37, "magnetic_order": "antiferromagnetic", "kind_of_order_is_decided_in_this_method": true, "net_moment_μB_per_formula_unit": 0.0, "formation_energy_with_spin_orbit_eV_per_atom": -1.219, "band_gap_with_spin_orbit_eV": 0.78, "dimensions_of_bonding": 3, "is_polar": false, "nearest_neighbours_Å": {"Hg–Te": 2.8, "Ce–Te": 3.2, "Cs–Te": 3.81}, "neighbours": {"Cs": "8 Te (2 at 3.81, 4 at 3.90 and 2 at 4.11 Å)", "Ce": "6 Te (2 at 3.20 and 4 at 3.22 Å) [CeTe₆ octahedron, angles 87 to 93°]", "Hg": "4 Te (2 at 2.80 and 2 at 2.93 Å) [HgTe₄ tetrahedron, angles 104 to 118°]", "Te1": "2 Hg at 2.93 Å, 2 Ce at 3.20 Å and 2 Cs at 3.81 Å", "Te2": "1 Hg at 2.80 Å, 2 Ce at 3.22 Å and 3 Cs (2 at 3.90 and 1 at 4.11 Å)"}, "shortest_distances_of_other_pairs_Å": {"Ce–Hg": 3.85}, "lowest_mixture_of_other_formulas": [{"formula": "Cs2Hg3Te4", "space_group": "Ibam", "share_of_atoms": 0.395, "formation_energy_eV_per_atom": -0.629, "structure_is_by_analogy": true}, {"formula": "CsCeTe2", "space_group": "R-3m", "share_of_atoms": 0.316, "formation_energy_eV_per_atom": -1.679, "structure_is_by_analogy": true}, {"formula": "Ce10Te19", "space_group": "P4_2/n", "share_of_atoms": 0.254, "formation_energy_eV_per_atom": -1.563, "structure_is_from": "the Materials Project"}, {"formula": "Hg", "share_of_atoms": 0.035}], "energy_above_that_mixture_meV_per_atom": -39}, "notes_on_the_results": {"notes": ["Through its 6 Te, Ce shares edges with 2 Ce and 4 Hg, and corners with 2 Ce (Ce–Te–Ce 140°). Through its 4 Te, Hg shares edges with 4 Ce, and corners with 2 Hg (Hg–Te–Hg 104°). That count leaves out Cs.", "The formation energy is relative to bcc Cs, fcc Ce, solid Hg and trigonal Te.", "The relaxed crystal is itself among the listed phases, one from OQMD.", "Beside the open 4f shell of trivalent Ce, the gap in r²SCAN+rVV10 usually opens at the 4f levels, and one of this size was typically a third of HSE06's in our tests."], "on_the_method": {"known_error": "On compounds with a large volume per atom in our tests, it missed measured formation enthalpies by 0.06 eV per atom and volumes by 1.7% on average. Its competing phases and elements may have used any of our builds. Put on one zero, their energies agreed within 0.13 meV per atom in nine of ten, but about one magnetic run in fifty ended in another state."}}, "run_times": {"relaxation_and_ground_state": ["The learned potential PET-MAD, first guess at the structure, which DFT may not use (12 atoms): 9 s on 4 vCPUs (AMD EPYC).", "r²SCAN+rVV10 single point, 2 runs (12 atoms, spin-polarised): 2.3 min (24 k-points) and 3.0 min (40 k-points, light settings) on 4 vCPUs (Intel Xeon).", "r²SCAN+rVV10 single point, 11 runs (spin-polarised): from 36 s (24 atoms, 20 k-points, light settings) to 2.7 min (12 atoms, 96 k-points) on 16 vCPUs, summing to 17 min.", "r²SCAN+rVV10 relaxation, 3 runs (spin-polarised): from 2.9 min (12 atoms, 96 k-points, 2 steps) to 6.4 min (24 atoms, 48 k-points, 2 steps) on 16 vCPUs, summing to 12 min.", "r²SCAN+rVV10 single point (12 atoms, 40 k-points, light settings): 13 s on 4 vCPUs (Intel Xeon).", "r²SCAN+rVV10 single point with band energies, 3 runs (24 atoms, spin-polarised): from 2.5 min (12 k-points, bands at 14 k-points) to 5.5 min (48 k-points, bands at 81 k-points) on 16 vCPUs (Intel Xeon), summing to 11 min.", "r²SCAN+rVV10+SOC single point with band energies (24 atoms, 12 k-points, bands at 14 k-points): 3.2 min on 16 vCPUs (Intel Xeon).", "Together these used 12 vCPU-hours."]}}